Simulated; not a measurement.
{"property": "hyperfine couplings of a paramagnetic defect, as ESR and ENDOR would see them", "host": "wurtzite GaN", "formula": "GaN", "defect": "F on a site of N next to Mn on a site of Ga", "symbol": "F_N–Mn_Ga", "charge": 2, "spin_S": "2", "method": "Every coupling is calculated by DFT, and not measured, in the plane-wave PAW program VASP 6.6.1 (a patched build), with the tensors as in Szász, Hornos, Marsman and Gali (Phys. Rev. B 88, 075202). Each is under its method's name: the screened hybrid HSE06; DD-PBE0, an unscreened hybrid with a share of 1/ε∞ = 0.184 of exact exchange (with ε∞ from r²SCAN in our DFT code); the meta-GGA r²SCAN; or the GGA PBEsol. With less exact exchange a trapped carrier tends to spread further. The cell has 156 sites, on r²SCAN's lattice from our DFT code, with the Γ point alone, a cutoff of 405 eV and the PAW files F, Ga_d_GW, Mn_pv and N. The starting structure and the spin came from an earlier search over sites, shapes and spins, in r²SCAN and HSE06 in our DFT code. HSE06 relaxed it at that spin, aiming at forces under 0.05 eV/Å. Each method was then made self-consistent at that one structure and spin, from HSE06's orbitals. To show the one k-point's error, which is probably smaller in the hybrids, PBEsol was also run on a 2×2×2 Monkhorst–Pack mesh. The contact term includes VASP's perturbative term for the core's polarisation at F, Mn and N, which VASP finds with a GGA's potential in every method. It leaves out the frozen core's polarisation at Ga. No zero-field splitting is given, since this method can't give one for spins on heavier atoms or on separate anions. The calculation is scalar-relativistic, with no spin–orbit coupling, and so has no g shift and no orbital term. It has no vibrations either. Nuclear spins, moments and abundances are from EasySpin's table, after Stone (IAEA INDC(NDS)-0658 and 0650).", "lab_check": "For transition-metal guests' own nuclei, the method missed its check against 28 measured couplings: HSE06's median error in a coupling's size was 39%, with 8 within 30%. DD-PBE0's was 39%, r²SCAN's 51% and PBEsol's 48%. Even the 16 d³ and d⁵ ions of V to Fe, which have little orbital moment, were all too small in size in HSE06, by 30 to 57%. The 5 d⁷ and d⁸ ions of Co, Ni and Cu, whose orbital term is left out, were all too large, by 15 to 216%. For nuclei other than transition-metal guests' own, the method passed its check against 73 measured couplings of 45 centres: HSE06's median error in a coupling's size was 7%, with 65 within 30%. DD-PBE0's was 7%, r²SCAN's 10% and PBEsol's 19%. HSE06's median error in 16 measured quadrupole couplings' sizes was 8%, and 58 of 71 centres had the point group of their source's model. Signs weren't checked, and many of the measured values were read from abstracts or from others' tables. Another 8 measured centres have no finished calculation.", "known_error": "In tests in HSE06 on a few centres, the largest coupling of the atom with the most spin changed by up to 7% in a cell twice as large (5 centres, in SiC, AlN, Si₃N₄ and HfO₂), by up to 3% with a higher cutoff and finer grids (9 centres), and by under 1% when relaxed further (10). In the first two of those tests, weaker couplings changed by up to 11% and 6%. All of those were at the Γ point. For five more centres in smaller cells of InGaZnO₄, In₂O₃ and ZnO, three of them at a mean-value point, the higher cutoff and finer grids changed none by over 4%. In narrower gaps the spin reaches further, and the errors are larger: for Se⁺ in Si, in PBEsol, 512 sites on a mesh changed the nearest Si's coupling by about 20%, and a weaker one by over a factor of two. Each PAW file was tested on a few small radicals or free ions, against all-electron X2C in PySCF in the same functional, with the coupling's operator by our own code. Each isotope below has VASP's error in a for the worst test with s-like spin, and for the worst with pure p or d spin, whose a comes from polarisation alone, where there was such a test. Those errors are percentages of the all-electron HSE06 value, and a positive one lies on the side away from zero. With p or d spin, much of r²SCAN's and PBEsol's difference from HSE06 in a is this error in the core's treatment, so b and the atoms' spins compare the functionals more fairly. The field gradients weren't tested in that way. Quadrupole couplings of B, Zn, Ga, Ge and In may be somewhat off. Searching 61 defects again, with three times the random moves, found a lower state at 7 of their 183 stable charges (4%).", "definitions": "Couplings are for H = S·A·I, with the state's whole spin S, and include the sign of the isotope's magnetic moment. The isotropic part a is the contact term. The axial part b is half of the dipolar principal value of largest size, so an axial tensor has a + 2b along its axis and a − b across it. At g = 2, 28.0 MHz splits a line by 1 mT. Vzz is the electric field gradient's principal value of largest size, and η is |Vxx − Vyy|/|Vzz|. In the methods other than HSE06, b and Vzz are from the principal values whose axes lie nearest to HSE06's. An atom's spin is the net spin, in electrons, of all the space that is nearer to it than to any other atom, so a vacancy's is shared among its neighbours. The parts by angular momentum are those within its PAW sphere, which misses much of a diffuse orbital and can take in some of a neighbour's. Places are in Å from the defect's middle. They and the axes are in the Cartesian frame of the primitive cell below. A small v is a vacancy.", "notes": ["Spin lies in the d shell of Mn. Except in high-spin d⁵ and octahedral d³, the missing orbital term can change its couplings by up to a factor of three, or even their sign."], "structure_in_HSE06": {"in_words": "One F lies on a 4-fold site of N, with 3 Ga at 2.17 to 2.22 Å and 1 Mn at 2.29 Å. One Mn lies on a 4-fold site of Ga, with 3 N at 1.90 to 1.92 Å and 1 F at 2.29 Å. Those two atoms are 2.29 Å apart.", "atoms_as_element_x_y_z_spin": ["F -0.95 -0.55 -0.34 0.05", "Mn 0.95 0.55 0.34 3.88", "N 0.71 2.34 -0.27 0.02", "N 2.38 -0.56 -0.27 0.02", "N 0.76 0.44 2.24 -0.07", "Ga -0.86 -2.58 0.42 0.00", "Ga -2.67 0.55 0.41 0.00", "Ga -0.87 -0.50 -2.56 0.00"]}, "spin_on_all_atoms_by_element": {"HSE06": {"F": 0.05, "Ga": 0.08, "Mn": 3.88, "N": -0.02}, "DD-PBE0": {"F": 0.06, "Ga": 0.09, "Mn": 3.82, "N": 0.03}, "r²SCAN": {"F": 0.06, "Ga": 0.1, "Mn": 3.78, "N": 0.06}, "PBEsol": {"F": 0.07, "Ga": 0.13, "Mn": 3.6, "N": 0.2}, "PBEsol on the mesh": {"F": 0.07, "Ga": 0.12, "Mn": 3.6, "N": 0.21}}, "isotopes": {"¹⁹F": {"I": "1/2", "γ/2π_MHz/T": 40.078, "natural_abundance_percent": 100.0, "tests_on_radicals": {"with s-like spin": {"all_electron_a_in_HSE06_MHz": 999, "VASP's_error_percent": {"HSE06": -1, "r²SCAN": 7, "PBEsol": 0}}, "with pure p spin": {"all_electron_a_in_HSE06_MHz": 153, "VASP's_error_percent": {"HSE06": 32, "r²SCAN": 205, "PBEsol": 59}}, "VASP's_error_in_b_in_HSE06_percent": 1}}, "⁵⁵Mn": {"I": "5/2", "γ/2π_MHz/T": 10.529, "Q_barn": 0.33, "natural_abundance_percent": 100.0, "tests_on_radicals": {"with pure d spin": {"all_electron_a_in_HSE06_MHz": -291, "VASP's_error_percent": {"HSE06": -9, "r²SCAN": 13, "PBEsol": 0}}}}, "⁶⁹Ga": {"I": "3/2", "γ/2π_MHz/T": 10.248, "Q_barn": 0.171, "natural_abundance_percent": 60.108, "tests_on_radicals": {"with s-like spin": {"all_electron_a_in_HSE06_MHz": 1783, "VASP's_error_percent": {"HSE06": -1, "r²SCAN": -3, "PBEsol": 0}}, "with pure p spin": {"all_electron_a_in_HSE06_MHz": -310, "VASP's_error_percent": {"HSE06": 22, "r²SCAN": 31, "PBEsol": 5}}, "VASP's_error_in_b_in_HSE06_percent": -2}}, "¹⁴N": {"I": "1", "γ/2π_MHz/T": 3.078, "Q_barn": 0.02044, "natural_abundance_percent": 99.632, "tests_on_radicals": {"with s-like spin": {"all_electron_a_in_HSE06_MHz": 127, "VASP's_error_percent": {"HSE06": 2, "r²SCAN": 13, "PBEsol": 5}}, "with pure p spin": {"all_electron_a_in_HSE06_MHz": 26.2, "VASP's_error_percent": {"HSE06": 6, "r²SCAN": 67, "PBEsol": 22}}, "VASP's_error_in_b_in_HSE06_percent": 3}}}, "about_the_shells": "No symmetry was imposed on the runs. The approximate point group has those of the crystal's operations that keep the nearby atoms within 0.07 Å (0.2 Å in a flexible network, if its bonds match), and the main spins and their couplings within 15%, in HSE06 or on a mesh if one was run. Spins and tensors are averaged over it, since the supercell and its k-point often have less symmetry than the defect. Where they split like nuclei by more than that, the group found is too low. A shell is the nuclei of one element that lie about as far from the defect's middle and whose principal values match within about 5% of the largest, by symmetry or by chance. Its values are their mean, and its place, neighbours and axis are those of one of them. Only the defect's own atoms, those with the most spin and the most strongly coupled are given, and none that lies nearly as close to the defect's image in the next cell. The values are for one frozen structure, whose spin can be gathered on fewer atoms than ESR finds. A real centre that hops or tunnels between like distortions shows their average, and one on another of the host's sites may differ.", "approximate_point_group": "Cs", "shells": [{"nucleus": "¹⁹F", "count": 1, "role": "the defect's own", "place_Å": "-0.95 -0.55 -0.34", "from_the_nearest_atom_with_the_most_spin_Å": 2.29, "neighbours": "3 Ga at 2.17 to 2.22 Å and 1 Mn at 2.29 Å", "spin_on_each_atom": {"HSE06": 0.054, "DD-PBE0": 0.057, "r²SCAN": 0.06, "PBEsol": 0.069, "PBEsol on the mesh": 0.068}, "spin_in_its_sphere_in_HSE06": {"s": 0.003, "p": 0.024}, "isotropic_a_MHz": {"HSE06": 72.9, "DD-PBE0": 75.5, "r²SCAN": 89.7, "PBEsol": 87.1, "PBEsol on the mesh": 84.3}, "core's_part_of_a_in_HSE06_MHz": -8.76, "axial_b_MHz": {"HSE06": 13.8, "DD-PBE0": 14.0, "r²SCAN": 14.9, "PBEsol": 14.2, "PBEsol on the mesh": 14.4}, "principal_values_in_HSE06_MHz": [100, 61.1, 57.0], "axis_of_b_in_HSE06": "0.82 0.48 0.31"}, {"nucleus": "⁵⁵Mn", "count": 1, "role": "the defect's own and the one with the most spin in HSE06", "place_Å": "0.95 0.55 0.34", "neighbours": "3 N at 1.90 to 1.92 Å and 1 F at 2.29 Å", "spin_on_each_atom": {"HSE06": 3.883, "DD-PBE0": 3.82, "r²SCAN": 3.779, "PBEsol": 3.603, "PBEsol on the mesh": 3.6}, "spin_in_its_sphere_in_HSE06": {"s": 0.048, "p": 0.039, "d": 3.692}, "isotropic_a_MHz": {"HSE06": -1.94, "DD-PBE0": 2.84, "r²SCAN": 33.2, "PBEsol": 22.5, "PBEsol on the mesh": 20.9}, "core's_part_of_a_in_HSE06_MHz": -237, "axial_b_MHz": {"HSE06": 20.8, "DD-PBE0": 21.2, "r²SCAN": 19.6, "PBEsol": 21.2, "PBEsol on the mesh": 21.5}, "principal_values_in_HSE06_MHz": [39.7, -34.7, -10.8], "axis_of_b_in_HSE06": "0.86 0.50 0.13", "quadrupole_coupling_eQVzz/h_MHz": {"HSE06": -82.3, "DD-PBE0": -81.6, "r²SCAN": -82.7, "PBEsol": -79.5, "PBEsol on the mesh": -79.4}, "η_in_HSE06": 0.68}, {"nucleus": "⁶⁹Ga", "count": 2, "place_Å": "-0.88 3.23 0.36", "from_the_nearest_atom_with_the_most_spin_Å": 3.25, "neighbours": "4 N at 1.93 to 1.95 Å", "spin_on_each_atom": {"HSE06": 0.013, "DD-PBE0": 0.013, "r²SCAN": 0.014, "PBEsol": 0.017, "PBEsol on the mesh": 0.017}, "spin_in_its_sphere_in_HSE06": {"s": 0.004, "p": 0.006, "d": 0.003}, "isotropic_a_MHz": {"HSE06": 16.6, "DD-PBE0": 17.3, "r²SCAN": 19.8, "PBEsol": 21.0, "PBEsol on the mesh": 21.3}, "axial_b_MHz": {"HSE06": 1.23, "DD-PBE0": 1.28, "r²SCAN": 1.34, "PBEsol": 1.45, "PBEsol on the mesh": 1.44}, "principal_values_in_HSE06_MHz": [19.0, 15.7, 15.0], "axis_of_b_in_HSE06": "0.81 -0.47 -0.34", "quadrupole_coupling_eQVzz/h_MHz": {"HSE06": -6.86, "DD-PBE0": -6.86, "r²SCAN": -6.69, "PBEsol": -6.79, "PBEsol on the mesh": -6.68}, "η_in_HSE06": 0.49}, {"nucleus": "⁶⁹Ga", "count": 1, "place_Å": "-0.85 -0.49 2.91", "from_the_nearest_atom_with_the_most_spin_Å": 3.3, "neighbours": "4 N at 1.94 to 1.97 Å", "spin_on_each_atom": {"HSE06": 0.008, "DD-PBE0": 0.009, "r²SCAN": 0.011, "PBEsol": 0.012, "PBEsol on the mesh": 0.012}, "spin_in_its_sphere_in_HSE06": {"s": 0.004, "p": 0.005}, "isotropic_a_MHz": {"HSE06": 16.6, "DD-PBE0": 17.0, "r²SCAN": 20.3, "PBEsol": 19.5, "PBEsol on the mesh": 19.5}, "axial_b_MHz": {"HSE06": 0.97, "DD-PBE0": 1.05, "r²SCAN": 1.15, "PBEsol": 1.35, "PBEsol on the mesh": 1.33}, "principal_values_in_HSE06_MHz": [18.6, 15.7, 15.6], "axis_of_b_in_HSE06": "0.71 0.41 -0.57", "quadrupole_coupling_eQVzz/h_MHz": {"HSE06": 6.73, "DD-PBE0": 6.7, "r²SCAN": 6.45, "PBEsol": 6.59, "PBEsol on the mesh": 6.69}, "η_in_HSE06": 0.55}, {"nucleus": "⁶⁹Ga", "count": 2, "place_Å": "2.36 -0.51 2.93", "from_the_nearest_atom_with_the_most_spin_Å": 3.14, "neighbours": "4 N at 1.94 to 1.98 Å", "spin_on_each_atom": {"HSE06": 0.009, "DD-PBE0": 0.01, "r²SCAN": 0.011, "PBEsol": 0.012, "PBEsol on the mesh": 0.012}, "spin_in_its_sphere_in_HSE06": {"s": 0.004, "p": 0.007}, "isotropic_a_MHz": {"HSE06": 16.1, "DD-PBE0": 16.3, "r²SCAN": 18.9, "PBEsol": 18.7, "PBEsol on the mesh": 19.7}, "axial_b_MHz": {"HSE06": 1.19, "DD-PBE0": 1.24, "r²SCAN": 1.28, "PBEsol": 1.44, "PBEsol on the mesh": 1.43}, "principal_values_in_HSE06_MHz": [18.5, 15.1, 14.7], "axis_of_b_in_HSE06": "0.75 -0.47 0.46", "quadrupole_coupling_eQVzz/h_MHz": {"HSE06": 10.4, "DD-PBE0": 10.3, "r²SCAN": 9.91, "PBEsol": 10.0, "PBEsol on the mesh": 10.1}, "η_in_HSE06": 0.37}, {"nucleus": "⁶⁹Ga", "count": 2, "place_Å": "3.97 0.42 0.36", "from_the_nearest_atom_with_the_most_spin_Å": 3.02, "neighbours": "4 N at 1.93 to 1.97 Å", "spin_on_each_atom": {"HSE06": 0.01, "DD-PBE0": 0.011, "r²SCAN": 0.012, "PBEsol": 0.015, "PBEsol on the mesh": 0.015}, "spin_in_its_sphere_in_HSE06": {"s": 0.003, "p": 0.005, "d": 0.002}, "isotropic_a_MHz": {"HSE06": 12.4, "DD-PBE0": 13.0, "r²SCAN": 14.8, "PBEsol": 15.7, "PBEsol on the mesh": 16.1}, "axial_b_MHz": {"HSE06": 1.14, "DD-PBE0": 1.19, "r²SCAN": 1.22, "PBEsol": 1.42, "PBEsol on the mesh": 1.42}, "principal_values_in_HSE06_MHz": [14.7, 11.7, 10.9], "axis_of_b_in_HSE06": "0.92 0.34 0.19", "quadrupole_coupling_eQVzz/h_MHz": {"HSE06": 9.62, "DD-PBE0": 9.7, "r²SCAN": 9.53, "PBEsol": 9.9, "PBEsol on the mesh": 9.78}, "η_in_HSE06": 0.75}, {"nucleus": "⁶⁹Ga", "count": 2, "place_Å": "2.35 -0.52 -2.25", "from_the_nearest_atom_with_the_most_spin_Å": 3.13, "neighbours": "4 N at 1.93 to 1.98 Å", "spin_on_each_atom": {"HSE06": 0.002, "DD-PBE0": 0.003, "r²SCAN": 0.003, "PBEsol": 0.005, "PBEsol on the mesh": 0.004}, "spin_in_its_sphere_in_HSE06": {"s": 0.002}, "isotropic_a_MHz": {"HSE06": 9.2, "DD-PBE0": 9.28, "r²SCAN": 11.0, "PBEsol": 10.3, "PBEsol on the mesh": 9.7}, "axial_b_MHz": {"HSE06": 0.66, "DD-PBE0": 0.67, "r²SCAN": 0.67, "PBEsol": 0.72, "PBEsol on the mesh": 0.73}, "principal_values_in_HSE06_MHz": [10.5, 8.74, 8.33], "axis_of_b_in_HSE06": "-0.56 0.37 0.74", "quadrupole_coupling_eQVzz/h_MHz": {"HSE06": 13.1, "DD-PBE0": 13.1, "r²SCAN": 13.0, "PBEsol": 13.0, "PBEsol on the mesh": 13.0}, "η_in_HSE06": 0.85}, {"nucleus": "¹⁴N", "count": 1, "place_Å": "0.76 0.44 2.24", "from_the_nearest_atom_with_the_most_spin_Å": 1.92, "neighbours": "1 Mn at 1.92 Å and 3 Ga at 1.97 to 1.98 Å", "spin_on_each_atom": {"HSE06": -0.071, "DD-PBE0": -0.051, "r²SCAN": -0.037, "PBEsol": 0.009, "PBEsol on the mesh": 0.006}, "spin_in_its_sphere_in_HSE06": {"s": -0.006, "p": -0.072}, "isotropic_a_MHz": {"HSE06": -3.15, "DD-PBE0": -2.69, "r²SCAN": -1.82, "PBEsol": -1.83, "PBEsol on the mesh": -1.85}, "core's_part_of_a_in_HSE06_MHz": 1.23, "axial_b_MHz": {"HSE06": -1.64, "DD-PBE0": -1.48, "r²SCAN": -1.39, "PBEsol": -1.04, "PBEsol on the mesh": -1.05}, "principal_values_in_HSE06_MHz": [-6.43, -1.65, -1.37], "axis_of_b_in_HSE06": "-0.09 -0.05 0.99", "quadrupole_coupling_eQVzz/h_MHz": {"HSE06": 1.01, "DD-PBE0": 0.94, "r²SCAN": 0.86, "PBEsol": 0.72, "PBEsol on the mesh": 0.72}, "η_in_HSE06": 0.13}], "agreement_between_methods": {"about": "Each is against HSE06. The overlap is 1 − Σ|s − s′|/Σ(|s| + |s′|) over all atoms, and is 1 where their spins are the same. The counts and the mean are over the shells above that have a principal value of 5 MHz or more in HSE06, and the mean is of the changes' sizes, in the principal value whose axis lies nearest to that of HSE06's largest.", "DD-PBE0": {"overlap_of_the_atoms'_spins": 0.98, "shells_with_the_same_sign_of_a": "7 of 8", "same_strongest_shell": true, "mean_change_in_the_largest_principal_value_percent": 5}, "r²SCAN": {"overlap_of_the_atoms'_spins": 0.97, "shells_with_the_same_sign_of_a": "7 of 8", "same_strongest_shell": true, "mean_change_in_the_largest_principal_value_percent": 28}, "PBEsol": {"overlap_of_the_atoms'_spins": 0.93, "shells_with_the_same_sign_of_a": "7 of 8", "same_strongest_shell": true, "mean_change_in_the_largest_principal_value_percent": 27}}, "host_crystal": {"space_group": "P6_3mc", "primitive_cell_Å": ["3.1839 0.0000 0.0000", "-1.5920 2.7574 0.0000", "0.0000 0.0000 5.1846"], "supercell_matrix": [[3, -1, 1], [-2, -3, 2], [1, -2, -2]], "nearest_image_Å": 12.6}, "run_times": ["a rough start in PBEsol or PBEsol+U, an HSE06 relaxation, and the couplings in HSE06 and then in the three other methods, and in PBEsol on a mesh, in VASP (156 atoms): 8,714 s on 32 vCPUs (AMD EPYC)."]}